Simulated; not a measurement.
{"formula": "NbMoB2", "space_group": "Pmc2_1", "property": "electric field gradients and quadrupole couplings", "method": {"name": "r²SCAN", "program": "dft", "known_error": "In our tests on 74 crystals, 83 quadrupole couplings of various elements lay typically 10% from the measured ones, and within 25% four times in five, though small ones can be far off."}, "notes": ["The gradients are for atoms at rest. Vzz is the tensor's principal value of largest size. A coupling is the size of eQVzz/h, for the isotope's tabulated quadrupole moment Q (Stone, IAEA, INDC(NDS)-0833, 2021). A site's number counts its element's sites in the structure's order."], "caution": "Some of these results are doubtful; see the notes after them.", "structure": {"cell": {"a": 3.127, "b": 4.609, "c": 6.023}, "sites": [["Nb", "2a", 0, 0.1286, 0], ["Mo", "2b", 0.5, 0.3696, 0.3505], ["B", "2a", 0, 0.356, 0.6404], ["B", "2b", 0.5, 0.1569, 0.706]], "relaxed_in": "r²SCAN", "starting_structure": "a calculated one from the Alexandria database"}, "values": {"sites": {"Nb": {"Vzz_1e21_V_per_m2": -1.57, "asymmetry": 0.5, "isotope": "93Nb", "quadrupole_coupling_size_MHz": 12.2, "highest_NQR_line_MHz": 1.99}, "Mo": {"Vzz_1e21_V_per_m2": 2.11, "asymmetry": 0.36, "isotope": "95Mo", "quadrupole_coupling_size_MHz": 1.12, "highest_NQR_line_MHz": 0.328}, "B1": {"Vzz_1e21_V_per_m2": 0.24, "asymmetry": 0.22, "Vzz_axis": "along a", "isotope": "11B", "quadrupole_coupling_size_MHz": 0.233, "highest_NQR_line_MHz": 0.117}, "B2": {"Vzz_1e21_V_per_m2": -0.28, "asymmetry": 0.48, "Vzz_axis": "at 86° to its shortest bond (to B)", "isotope": "11B", "quadrupole_coupling_size_MHz": 0.279, "highest_NQR_line_MHz": 0.144}}}, "ground_state": {"method": "r²SCAN", "program": "dft", "energy_above_hull_meV_per_atom": 14, "magnetic_order": "none"}, "notes_on_the_results": {"notes": ["By Löwdin's projections, B1's p orbital along the axis of Vzz holds 0.81 electrons, and the two across it 0.90 each on average; B2's p orbital along the axis of Vzz holds 0.92 electrons, and the two across it 0.85 each on average. These counts move charge from anions to cations, so they compare only between sites with like neighbours, and to about 0.03 electron. In our tests an imbalance of under 0.2 electron followed the gradient poorly.", "At Nb and Mo, a coarser mesh of k-points may change the gradient by up to a quarter, or by 0.04 × 10²¹ V/m² where it is small.", "The remaining notes are on the crystal's structure and ground state.", "The crystal lies 14 meV per atom above another structure of this formula, one built by analogy with a form of NbWB₂, in space group Amm2."]}, "run_times": {"this_property": ["r²SCAN single point with electric field gradients, 2 runs (8 atoms): 12 s (2,100 k-points) and 27 s (4,420 k-points) on 16 vCPUs.", "r²SCAN single point (8 atoms, 1,008 k-points): 25 s on 4 vCPUs (Intel Xeon).", "Together these used 12 vCPU-minutes."]}}